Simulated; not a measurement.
{"material": "amorphous Nb₀.₉Al₀.₁O₂.₄ on GaN", "family": "amorphous insulators on GaN and silicon carbide", "design": {"channel": "GaN", "host": "Nb", "guest": "Al", "share": 0.1, "nitrogen": 0}, "what": "one periodic stack of amorphous Nb₀.₉Al₀.₁O₂.₄ and GaN(0001), with two interfaces", "formula": "Al3Ga120Nb27H18N120O81", "method": "Quenched from the melt with the learned potential PET-MAD, and partly relaxed in r²SCAN with the channel's inner planes held. The barriers use this stack's line-up, HSE06 edges for the channel, and dielectric-dependent PBE0 edges for the vibrating glass. The channel is two mirrored halves, whose backs are capped with hydrogen and face each other across a gap.", "check_against_measurements": {"summary": "Barriers for holes were compared with 18 photoemission values from three groups, mostly of simple oxides on GaN. A change of insulator within one group's values was 0.63 eV off, against 1.03 eV for predicting no change, but among the metal oxides alone it was hardly better than predicting no change. Barriers for electrons failed the same check (1.6 eV off, no better than no change), and oxynitrides, the interface's own dipole and the other properties are unchecked.", "properties": {"barrier for holes": {"bar": "missed, with an error in a change of 0.63 eV, where 0.5 was allowed and predicting no change gives 1.03", "least_change_taken_as_resolved": "0.65 eV"}}, "failed": {"barrier for electrons": "an error in a change of 1.63 eV, against a bar of 0.50 and 1.60 for predicting no change"}}, "known_limit": "Against 12 measured cases on GaN and SiC, ten of this method's conduction edges were within about 0.8 eV, as often high as low. MgO's was about 3 eV too low, and that of an oxide of Al and Ti 1.5 eV too high. So a change in the barrier for electrons between insulators was no better than predicting none.", "caveats": ["By our own rule, a cell is partly crystallised if its cations' strongest Bragg peak is over half a perfect crystal's. Glassy ones have 0.15 to 0.4 of it, and some lie between.", "The hybrid's gaps of these glasses can miss those of real films by about 2 eV either way. Silica's is 9.9 eV against a measured 8.9 (Afanas'ev and Stesmans, 2000), and MgO's barriers on GaN are 2.3 eV for holes and 0.1 for electrons, against a measured 1.2 and 2.8 (Supardan and colleagues, 2019)."], "quench_ps": 13.8, "partly_crystallised": false, "strongest_bragg_peak_of_the_cations": 0.296, "barriers_ev": {"electrons": 0.466, "holes": 1.734}, "r2scan_gap_at_one_k_point_ev": 2.4, "largest_force_left_ev_angstrom": 0.072, "structure_from_learned_potential": {"lattice_angstrom": [[9.567, 5.524, 0.0], [-9.567, 5.524, 0.0], [0.0, 0.0, 49.018]], "sites_fractional": [["Ga", 0.0016, 0.5047, 0.5721], ["Ga", 0.1661, 0.8327, 0.5745], ["Ga", 0.9963, 0.9977, 0.5715], ["Ga", 0.1641, 0.3305, 0.5716], ["Ga", 0.3342, 0.6681, 0.5721], ["Ga", 0.3269, 0.1595, 0.574], ["Ga", 0.498, 0.5016, 0.5725], ["Ga", 0.6654, 0.8343, 0.5717], ["Ga", 0.5026, 0.0003, 0.5718], ["Ga", 0.6646, 0.3341, 0.5716], ["Ga", 0.8309, 0.6686, 0.5708], ["Ga", 0.8333, 0.1672, 0.5725], ["N", 0.1684, 0.6698, 0.5595], ["N", 0.3334, 0.9974, 0.5602], ["N", 0.1654, 0.1639, 0.5591], ["N", 0.3294, 0.4979, 0.5593], ["N", 0.4997, 0.8337, 0.5584], ["N", 0.4939, 0.3303, 0.5608], ["N", 0.6632, 0.6666, 0.5583], ["N", 0.8313, 0.0008, 0.5585], ["N", 0.6685, 0.1701, 0.5591], ["N", 0.8321, 0.5008, 0.5594], ["N", 0.0022, 0.8335, 0.5592], ["N", 0.9986, 0.3361, 0.5597], ["Ga", 0.1674, 0.6679, 0.5197], ["Ga", 0.333, 0.9993, 0.5201], ["Ga", 0.1668, 0.1661, 0.5195], ["Ga", 0.3328, 0.4998, 0.5196], ["Ga", 0.5001, 0.8334, 0.5192], ["Ga", 0.4984, 0.3326, 0.5201], ["Ga", 0.666, 0.6668, 0.5191], ["Ga", 0.8329, 1.0, 0.5192], ["Ga", 0.6672, 0.167, 0.5194], ["Ga", 0.8333, 0.5001, 0.5194], ["Ga", 0.0011, 0.8337, 0.5195], ["Ga", 0.9996, 0.3336, 0.5196], ["N", 0.0, 0.5, 0.5063], ["N", 0.1667, 0.8333, 0.5063], ["N", 0.0, 0.0, 0.5063], ["N", 0.1667, 0.3333, 0.5063], ["N", 0.3333, 0.6667, 0.5063], ["N", 0.3333, 0.1667, 0.5063], ["N", 0.5, 0.5, 0.5063], ["N", 0.6667, 0.8333, 0.5063], ["N", 0.5, 0.0, 0.5063], ["N", 0.6667, 0.3333, 0.5063], ["N", 0.8333, 0.6667, 0.5063], ["N", 0.8333, 0.1667, 0.5063], ["Ga", 0.0, 0.5, 0.4664], ["Ga", 0.1667, 0.8333, 0.4664], ["Ga", 0.0, 0.0, 0.4664], ["Ga", 0.1667, 0.3333, 0.4664], ["Ga", 0.3333, 0.6667, 0.4664], ["Ga", 0.3333, 0.1667, 0.4664], ["Ga", 0.5, 0.5, 0.4664], ["Ga", 0.6667, 0.8333, 0.4664], ["Ga", 0.5, 0.0, 0.4664], ["Ga", 0.6667, 0.3333, 0.4664], ["Ga", 0.8333, 0.6667, 0.4664], ["Ga", 0.8333, 0.1667, 0.4664], ["N", 0.1667, 0.6667, 0.4534], ["N", 0.3333, 1.0, 0.4534], ["N", 0.1667, 0.1667, 0.4534], ["N", 0.3333, 0.5, 0.4534], ["N", 0.5, 0.8333, 0.4534], ["N", 0.5, 0.3333, 0.4534], ["N", 0.6667, 0.6667, 0.4534], ["N", 0.8333, 1.0, 0.4534], ["N", 0.6667, 0.1667, 0.4534], ["N", 0.8333, 0.5, 0.4534], ["N", 0.0, 0.8333, 0.4534], ["N", 1.0, 0.3333, 0.4534], ["Ga", 0.1667, 0.6667, 0.4134], ["Ga", 0.3333, 1.0, 0.4134], ["Ga", 0.1667, 0.1667, 0.4134], ["Ga", 0.3333, 0.5, 0.4134], ["Ga", 0.5, 0.8333, 0.4134], ["Ga", 0.5, 0.3333, 0.4134], ["Ga", 0.6667, 0.6667, 0.4134], ["Ga", 0.8333, 1.0, 0.4134], ["Ga", 0.6667, 0.1667, 0.4134], ["Ga", 0.8333, 0.5, 0.4134], ["Ga", 0.0, 0.8333, 0.4134], ["Ga", 1.0, 0.3333, 0.4134], ["N", 0.0, 0.5, 0.4004], ["N", 0.1667, 0.8333, 0.4004], ["N", 0.0, 0.0, 0.4004], ["N", 0.1667, 0.3333, 0.4004], ["N", 0.3333, 0.6667, 0.4004], ["N", 0.3333, 0.1667, 0.4004], ["N", 0.5, 0.5, 0.4004], ["N", 0.6667, 0.8333, 0.4004], ["N", 0.5, 0.0, 0.4004], ["N", 0.6667, 0.3333, 0.4004], ["N", 0.8333, 0.6667, 0.4004], ["N", 0.8333, 0.1667, 0.4004], ["Ga", 0.0, 0.5, 0.3605], ["Ga", 0.1667, 0.8333, 0.3605], ["Ga", 0.0, 0.0, 0.3605], ["Ga", 0.1667, 0.3333, 0.3605], ["Ga", 0.3333, 0.6667, 0.3605], ["Ga", 0.3333, 0.1667, 0.3605], ["Ga", 0.5, 0.5, 0.3605], ["Ga", 0.6667, 0.8333, 0.3605], ["Ga", 0.5, 0.0, 0.3605], ["Ga", 0.6667, 0.3333, 0.3605], ["Ga", 0.8333, 0.6667, 0.3605], ["Ga", 0.8333, 0.1667, 0.3605], ["N", 0.1667, 0.6667, 0.3474], ["N", 0.3333, 1.0, 0.3474], ["N", 0.1667, 0.1667, 0.3474], ["N", 0.3333, 0.5, 0.3474], ["N", 0.5, 0.8333, 0.3474], ["N", 0.5, 0.3333, 0.3474], ["N", 0.6667, 0.6667, 0.3474], ["N", 0.8333, 1.0, 0.3474], ["N", 0.6667, 0.1667, 0.3474], ["N", 0.8333, 0.5, 0.3474], ["N", 0.0, 0.8333, 0.3474], ["N", 1.0, 0.3333, 0.3474], ["H", 0.3333, 1.0, 0.3266], ["H", 0.1667, 0.1667, 0.3266], ["H", 0.3333, 0.5, 0.3266], ["H", 0.5, 0.8333, 0.3266], ["H", 0.6667, 0.6667, 0.3266], ["H", 0.6667, 0.1667, 0.3266], ["H", 0.8333, 0.5, 0.3266], ["H", 0.0, 0.8333, 0.3266], ["H", 1.0, 0.3333, 0.3266], ["Ga", 0.9969, 0.5003, 0.0024], ["Ga", 0.1655, 0.8298, 0.0001], ["Ga", 0.9967, 0.9997, 0.0006], ["Ga", 0.1699, 0.3302, 0.9951], ["Ga", 0.3307, 0.6632, 0.0025], ["Ga", 0.3289, 0.1602, 0.0009], ["Ga", 0.508, 0.5028, 0.9974], ["Ga", 0.6682, 0.8384, 0.0003], ["Ga", 0.4943, 0.9997, 0.9988], ["Ga", 0.6644, 0.3309, 0.0017], ["Ga", 0.8358, 0.6698, 0.0024], ["Ga", 0.833, 0.1692, 0.9978], ["N", 0.1646, 0.6654, 0.0146], ["N", 0.3296, 0.9954, 0.0143], ["N", 0.1646, 0.1673, 0.013], ["N", 0.3365, 0.4958, 0.0111], ["N", 0.498, 0.8334, 0.0122], ["N", 0.4968, 0.3317, 0.0122], ["N", 0.6667, 0.6707, 0.0132], ["N", 0.8329, 0.0047, 0.0133], ["N", 0.6647, 0.1625, 0.0127], ["N", 0.8297, 0.4995, 0.0145], ["N", 0.0037, 0.8368, 0.0136], ["N", 0.0039, 0.3335, 0.0113], ["Ga", 0.1664, 0.6672, 0.0537], ["Ga", 0.333, 0.9993, 0.0532], ["Ga", 0.1663, 0.1675, 0.0524], ["Ga", 0.3334, 0.4975, 0.0518], ["Ga", 0.5002, 0.8342, 0.0526], ["Ga", 0.4992, 0.3334, 0.0525], ["Ga", 0.6658, 0.667, 0.0529], ["Ga", 0.8336, 0.0012, 0.0528], ["Ga", 0.6667, 0.1653, 0.0525], ["Ga", 0.8329, 0.4999, 0.0538], ["Ga", 0.0015, 0.8347, 0.0532], ["Ga", 0.0013, 0.3323, 0.0519], ["N", 0.0, 0.5, 0.066], ["N", 0.1667, 0.8333, 0.066], ["N", 0.0, 0.0, 0.066], ["N", 0.1667, 0.3333, 0.066], ["N", 0.3333, 0.6667, 0.066], ["N", 0.3333, 0.1667, 0.066], ["N", 0.5, 0.5, 0.066], ["N", 0.6667, 0.8333, 0.066], ["N", 0.5, 0.0, 0.066], ["N", 0.6667, 0.3333, 0.066], ["N", 0.8333, 0.6667, 0.066], ["N", 0.8333, 0.1667, 0.066], ["Ga", 0.0, 0.5, 0.106], ["Ga", 0.1667, 0.8333, 0.106], ["Ga", 0.0, 0.0, 0.106], ["Ga", 0.1667, 0.3333, 0.106], ["Ga", 0.3333, 0.6667, 0.106], ["Ga", 0.3333, 0.1667, 0.106], ["Ga", 0.5, 0.5, 0.106], ["Ga", 0.6667, 0.8333, 0.106], ["Ga", 0.5, 0.0, 0.106], ["Ga", 0.6667, 0.3333, 0.106], ["Ga", 0.8333, 0.6667, 0.106], ["Ga", 0.8333, 0.1667, 0.106], ["N", 0.1667, 0.6667, 0.119], ["N", 0.3333, 1.0, 0.119], ["N", 0.1667, 0.1667, 0.119], ["N", 0.3333, 0.5, 0.119], ["N", 0.5, 0.8333, 0.119], ["N", 0.5, 0.3333, 0.119], ["N", 0.6667, 0.6667, 0.119], ["N", 0.8333, 1.0, 0.119], ["N", 0.6667, 0.1667, 0.119], ["N", 0.8333, 0.5, 0.119], ["N", 0.0, 0.8333, 0.119], ["N", 1.0, 0.3333, 0.119], ["Ga", 0.1667, 0.6667, 0.159], ["Ga", 0.3333, 1.0, 0.159], ["Ga", 0.1667, 0.1667, 0.159], ["Ga", 0.3333, 0.5, 0.159], ["Ga", 0.5, 0.8333, 0.159], ["Ga", 0.5, 0.3333, 0.159], ["Ga", 0.6667, 0.6667, 0.159], ["Ga", 0.8333, 1.0, 0.159], ["Ga", 0.6667, 0.1667, 0.159], ["Ga", 0.8333, 0.5, 0.159], ["Ga", 0.0, 0.8333, 0.159], ["Ga", 1.0, 0.3333, 0.159], ["N", 0.0, 0.5, 0.172], ["N", 0.1667, 0.8333, 0.172], ["N", 0.0, 0.0, 0.172], ["N", 0.1667, 0.3333, 0.172], ["N", 0.3333, 0.6667, 0.172], ["N", 0.3333, 0.1667, 0.172], ["N", 0.5, 0.5, 0.172], ["N", 0.6667, 0.8333, 0.172], ["N", 0.5, 0.0, 0.172], ["N", 0.6667, 0.3333, 0.172], ["N", 0.8333, 0.6667, 0.172], ["N", 0.8333, 0.1667, 0.172], ["Ga", 0.0, 0.5, 0.2119], ["Ga", 0.1667, 0.8333, 0.2119], ["Ga", 0.0, 0.0, 0.2119], ["Ga", 0.1667, 0.3333, 0.2119], ["Ga", 0.3333, 0.6667, 0.2119], ["Ga", 0.3333, 0.1667, 0.2119], ["Ga", 0.5, 0.5, 0.2119], ["Ga", 0.6667, 0.8333, 0.2119], ["Ga", 0.5, 0.0, 0.2119], ["Ga", 0.6667, 0.3333, 0.2119], ["Ga", 0.8333, 0.6667, 0.2119], ["Ga", 0.8333, 0.1667, 0.2119], ["N", 0.1667, 0.6667, 0.225], ["N", 0.3333, 1.0, 0.225], ["N", 0.1667, 0.1667, 0.225], ["N", 0.3333, 0.5, 0.225], ["N", 0.5, 0.8333, 0.225], ["N", 0.5, 0.3333, 0.225], ["N", 0.6667, 0.6667, 0.225], ["N", 0.8333, 1.0, 0.225], ["N", 0.6667, 0.1667, 0.225], ["N", 0.8333, 0.5, 0.225], ["N", 0.0, 0.8333, 0.225], ["N", 1.0, 0.3333, 0.225], ["H", 0.3333, 1.0, 0.2458], ["H", 0.1667, 0.1667, 0.2458], ["H", 0.3333, 0.5, 0.2458], ["H", 0.5, 0.8333, 0.2458], ["H", 0.6667, 0.6667, 0.2458], ["H", 0.6667, 0.1667, 0.2458], ["H", 0.8333, 0.5, 0.2458], ["H", 0.0, 0.8333, 0.2458], ["H", 1.0, 0.3333, 0.2458], ["Nb", 0.9261, 0.4989, 0.7453], ["O", 0.9704, 0.9853, 0.6086], ["O", 0.2633, 0.5623, 0.916], ["O", 0.4962, 0.5307, 0.6093], ["O", 0.2398, 0.7748, 0.9147], ["Nb", 0.4133, 0.2736, 0.6904], ["Nb", 0.816, 0.3431, 0.9404], ["O", 0.1666, 0.7993, 0.9615], ["O", 0.8355, 0.1964, 0.9595], ["O", 0.2997, 0.4221, 0.7716], ["O", 0.1804, 0.3017, 0.9575], ["O", 0.5172, 0.4685, 0.8412], ["Nb", 0.1289, 0.3378, 0.911], ["O", 0.8525, 0.6968, 0.9658], ["O", 0.536, 0.1056, 0.7642], ["O", 0.7509, 0.9929, 0.7602], ["Nb", 0.0477, 0.6575, 0.639], ["O", 0.2773, 0.6256, 0.7033], ["O", 0.1995, 0.6423, 0.8573], ["O", 0.5879, 0.0019, 0.724], ["O", 0.5416, 0.4464, 0.7813], ["O", 0.2683, 0.3054, 0.6827], ["O", 0.6616, 0.3429, 0.6096], ["O", 0.2814, 0.1109, 0.965], ["O", 0.3534, 0.5603, 0.8172], ["Nb", 0.9995, 0.1622, 0.6325], ["O", 0.037, 0.3012, 0.6609], ["O", 0.1805, 0.0221, 0.9226], ["O", 0.9842, 0.5163, 0.9649], ["O", 0.4772, 0.4425, 0.7194], ["O", 0.8406, 0.1539, 0.6104], ["Nb", 0.2977, 0.9674, 0.9386], ["Nb", 0.1948, 0.4368, 0.6801], ["Nb", 0.698, 0.3501, 0.6457], ["O", 0.5993, 0.5824, 0.9032], ["Nb", 0.2664, 0.5214, 0.7452], ["O", 0.16, 0.3842, 0.718], ["Nb", 0.5935, 0.0674, 0.8917], ["O", 0.7405, 0.397, 0.8298], ["O", 0.9831, 0.0147, 0.9631], ["Al", 0.146, 0.1287, 0.9462], ["O", 0.1208, 0.5784, 0.6636], ["Al", 0.4528, 0.0374, 0.7319], ["O", 0.5869, 0.1364, 0.8566], ["O", 0.7623, 0.5073, 0.7347], ["Al", 0.8677, 0.3976, 0.8087], ["O", 0.2835, 0.6305, 0.9658], ["O", 0.5693, 0.5286, 0.961], ["Nb", 0.3217, 0.6961, 0.8856], ["Nb", 0.8277, 0.814, 0.6339], ["Nb", 0.5596, 0.2897, 0.8425], ["O", 0.3055, 0.3461, 0.9048], ["Nb", 0.82, 0.9728, 0.9357], ["O", 0.1034, 0.0884, 0.652], ["Nb", 0.6092, 0.523, 0.747], ["O", 0.2053, 0.8335, 0.6642], ["O", 0.6621, 0.8378, 0.6097], ["O", 0.1226, 0.5474, 0.7565], ["O", 0.8598, 0.5156, 0.6527], ["Nb", 0.7266, 0.6162, 0.9378], ["O", 0.8966, 0.515, 0.7814], ["Nb", 0.1544, 0.6192, 0.9423], ["O", 0.7162, 0.0059, 0.9088], ["Nb", 0.1874, 0.4626, 0.8397], ["O", 0.1303, 0.2857, 0.6082], ["Nb", 0.1975, 0.9967, 0.6409], ["O", 0.6837, 0.3294, 0.9647], ["O", 0.6644, 0.6943, 0.6512], ["O", 0.4334, 0.6977, 0.7451], ["O", 0.8235, 0.9925, 0.6489], ["O", 0.5257, 0.8478, 0.6526], ["O", 0.342, 0.1122, 0.6662], ["O", 0.0187, 0.4244, 0.9238], ["O", 0.4357, 0.1751, 0.7187], ["O", 0.5715, 0.3741, 0.6675], ["O", 0.6902, 0.1811, 0.6546], ["O", 0.3737, 0.5638, 0.8698], ["O", 0.102, 0.3554, 0.8742], ["O", 0.031, 0.4323, 0.8213], ["O", 0.4209, 0.2376, 0.8171], ["O", 0.4827, 0.8653, 0.8803], ["O", 0.543, 0.014, 0.6084], ["O", 0.2889, 0.1057, 0.6107], ["Nb", 0.464, 0.4568, 0.8821], ["O", 0.0188, 0.5451, 0.6092], ["O", 0.0152, 0.1465, 0.9188], ["Nb", 0.4845, 0.6594, 0.6321], ["O", 0.2169, 0.309, 0.8276], ["O", 0.7922, 0.2307, 0.7934], ["O", 0.447, 0.9988, 0.9629], ["O", 0.0267, 0.6385, 0.7155], ["O", 0.8086, 0.8134, 0.9222], ["Nb", 0.3911, 0.4118, 0.8084], ["Nb", 0.7188, 0.1425, 0.7609], ["O", 0.5113, 0.3117, 0.8788], ["O", 0.3546, 0.5399, 0.6585], ["O", 0.2995, 0.8853, 0.7215], ["Nb", 0.1986, 0.7392, 0.6978], ["O", 0.844, 0.3071, 0.7384], ["O", 0.3606, 0.6806, 0.6091], ["O", 0.9841, 0.8085, 0.6499], ["O", 0.726, 0.2432, 0.9088], ["O", 0.6912, 0.8865, 0.9634], ["O", 0.6822, 0.8278, 0.7026], ["Nb", 0.621, 0.8446, 0.7334], ["O", 0.8196, 0.6891, 0.6074], ["Nb", 0.6545, 0.0045, 0.6355], ["O", 0.1558, 0.8257, 0.6131], ["O", 0.6745, 0.7079, 0.7516], ["O", 0.799, 0.5092, 0.9246], ["O", 0.4404, 0.0474, 0.9097]]}, "structure_after_r2scan": {"lattice_angstrom": [[9.567, 5.524, 0.0], [-9.567, 5.524, 0.0], [0.0, 0.0, 49.018]], "sites_fractional": [["Ga", 0.0029, 0.5039, 0.5721], ["Ga", 0.1677, 0.8319, 0.5745], ["Ga", 0.9976, 0.9968, 0.5714], ["Ga", 0.1654, 0.3296, 0.5717], ["Ga", 0.3357, 0.6676, 0.5722], ["Ga", 0.3279, 0.1585, 0.5741], ["Ga", 0.4993, 0.5011, 0.5724], ["Ga", 0.6667, 0.8335, 0.5716], ["Ga", 0.5041, 0.9998, 0.5719], ["Ga", 0.6659, 0.3334, 0.572], ["Ga", 0.8321, 0.668, 0.5707], ["Ga", 0.8346, 0.1661, 0.5725], ["N", 0.1698, 0.6691, 0.5596], ["N", 0.3348, 0.9969, 0.5603], ["N", 0.1667, 0.1631, 0.5591], ["N", 0.3306, 0.4974, 0.5594], ["N", 0.5011, 0.8333, 0.5585], ["N", 0.4953, 0.3296, 0.561], ["N", 0.6646, 0.6661, 0.5583], ["N", 0.8326, 0.0, 0.5585], ["N", 0.6698, 0.1697, 0.5593], ["N", 0.8333, 0.5, 0.5596], ["N", 0.0038, 0.8328, 0.5592], ["N", 1.0, 0.3353, 0.5598], ["Ga", 0.1676, 0.6679, 0.5197], ["Ga", 0.3332, 0.9992, 0.5201], ["Ga", 0.167, 0.1661, 0.5195], ["Ga", 0.333, 0.4999, 0.5196], ["Ga", 0.5003, 0.8334, 0.5192], ["Ga", 0.4986, 0.3325, 0.5202], ["Ga", 0.6661, 0.6669, 0.5191], ["Ga", 0.833, 1.0, 0.5192], ["Ga", 0.6674, 0.167, 0.5195], ["Ga", 0.8334, 0.5, 0.5195], ["Ga", 0.0014, 0.8336, 0.5195], ["Ga", 0.9998, 0.3336, 0.5197], ["N", 0.0, 0.5, 0.5063], ["N", 0.1667, 0.8333, 0.5063], ["N", 0.0, 0.0, 0.5063], ["N", 0.1667, 0.3333, 0.5063], ["N", 0.3333, 0.6667, 0.5063], ["N", 0.3333, 0.1667, 0.5063], ["N", 0.5, 0.5, 0.5063], ["N", 0.6667, 0.8333, 0.5063], ["N", 0.5, 0.0, 0.5063], ["N", 0.6667, 0.3333, 0.5063], ["N", 0.8333, 0.6667, 0.5063], ["N", 0.8333, 0.1667, 0.5063], ["Ga", 0.0, 0.5, 0.4664], ["Ga", 0.1667, 0.8333, 0.4664], ["Ga", 0.0, 0.0, 0.4664], ["Ga", 0.1667, 0.3333, 0.4664], ["Ga", 0.3333, 0.6667, 0.4664], ["Ga", 0.3333, 0.1667, 0.4664], ["Ga", 0.5, 0.5, 0.4664], ["Ga", 0.6667, 0.8333, 0.4664], ["Ga", 0.5, 0.0, 0.4664], ["Ga", 0.6667, 0.3333, 0.4664], ["Ga", 0.8333, 0.6667, 0.4664], ["Ga", 0.8333, 0.1667, 0.4664], ["N", 0.1667, 0.6667, 0.4534], ["N", 0.3333, 1.0, 0.4534], ["N", 0.1667, 0.1667, 0.4534], ["N", 0.3333, 0.5, 0.4534], ["N", 0.5, 0.8333, 0.4534], ["N", 0.5, 0.3333, 0.4534], ["N", 0.6667, 0.6667, 0.4534], ["N", 0.8333, 1.0, 0.4534], ["N", 0.6667, 0.1667, 0.4534], ["N", 0.8333, 0.5, 0.4534], ["N", 0.0, 0.8333, 0.4534], ["N", 1.0, 0.3333, 0.4534], ["Ga", 0.1667, 0.6667, 0.4134], ["Ga", 0.3333, 1.0, 0.4134], ["Ga", 0.1667, 0.1667, 0.4134], ["Ga", 0.3333, 0.5, 0.4134], ["Ga", 0.5, 0.8333, 0.4134], ["Ga", 0.5, 0.3333, 0.4134], ["Ga", 0.6667, 0.6667, 0.4134], ["Ga", 0.8333, 1.0, 0.4134], ["Ga", 0.6667, 0.1667, 0.4134], ["Ga", 0.8333, 0.5, 0.4134], ["Ga", 0.0, 0.8333, 0.4134], ["Ga", 1.0, 0.3333, 0.4134], ["N", 0.0, 0.5, 0.4004], ["N", 0.1667, 0.8333, 0.4004], ["N", 0.0, 0.0, 0.4004], ["N", 0.1667, 0.3333, 0.4004], ["N", 0.3333, 0.6667, 0.4004], ["N", 0.3333, 0.1667, 0.4004], ["N", 0.5, 0.5, 0.4004], ["N", 0.6667, 0.8333, 0.4004], ["N", 0.5, 0.0, 0.4004], ["N", 0.6667, 0.3333, 0.4004], ["N", 0.8333, 0.6667, 0.4004], ["N", 0.8333, 0.1667, 0.4004], ["Ga", 0.0, 0.5, 0.3605], ["Ga", 0.1667, 0.8333, 0.3605], ["Ga", 0.0, 0.0, 0.3605], ["Ga", 0.1667, 0.3333, 0.3605], ["Ga", 0.3333, 0.6667, 0.3605], ["Ga", 0.3333, 0.1667, 0.3605], ["Ga", 0.5, 0.5, 0.3605], ["Ga", 0.6667, 0.8333, 0.3605], ["Ga", 0.5, 0.0, 0.3605], ["Ga", 0.6667, 0.3333, 0.3605], ["Ga", 0.8333, 0.6667, 0.3605], ["Ga", 0.8333, 0.1667, 0.3605], ["N", 0.1667, 0.6667, 0.3474], ["N", 0.3333, 1.0, 0.3474], ["N", 0.1667, 0.1667, 0.3474], ["N", 0.3333, 0.5, 0.3474], ["N", 0.5, 0.8333, 0.3474], ["N", 0.5, 0.3333, 0.3474], ["N", 0.6667, 0.6667, 0.3474], ["N", 0.8333, 1.0, 0.3474], ["N", 0.6667, 0.1667, 0.3474], ["N", 0.8333, 0.5, 0.3474], ["N", 0.0, 0.8333, 0.3474], ["N", 1.0, 0.3333, 0.3474], ["H", 0.3333, 1.0, 0.3266], ["H", 0.1667, 0.1667, 0.3266], ["H", 0.3333, 0.5, 0.3266], ["H", 0.5, 0.8333, 0.3266], ["H", 0.6667, 0.6667, 0.3266], ["H", 0.6667, 0.1667, 0.3266], ["H", 0.8333, 0.5, 0.3266], ["H", 0.0, 0.8333, 0.3266], ["H", 1.0, 0.3333, 0.3266], ["Ga", 0.9974, 0.5019, 0.0024], ["Ga", 0.1661, 0.8307, 0.0002], ["Ga", 0.9969, 0.0006, 0.0008], ["Ga", 0.1702, 0.3313, 0.9954], ["Ga", 0.3309, 0.6638, 0.0026], ["Ga", 0.3294, 0.1614, 0.0009], ["Ga", 0.509, 0.5044, 0.9974], ["Ga", 0.6686, 0.84, 0.0003], ["Ga", 0.4947, 0.0007, 0.9989], ["Ga", 0.6649, 0.332, 0.0018], ["Ga", 0.836, 0.6709, 0.0023], ["Ga", 0.8335, 0.1706, 0.9978], ["N", 0.1652, 0.6665, 0.0146], ["N", 0.3299, 0.9966, 0.0142], ["N", 0.1652, 0.1681, 0.0129], ["N", 0.3372, 0.4968, 0.0112], ["N", 0.4981, 0.8343, 0.0123], ["N", 0.4973, 0.333, 0.0121], ["N", 0.6674, 0.6722, 0.0132], ["N", 0.8335, 0.0061, 0.0134], ["N", 0.6651, 0.1635, 0.0127], ["N", 0.8302, 0.5008, 0.0145], ["N", 0.0042, 0.8377, 0.0136], ["N", 0.0043, 0.3349, 0.0114], ["Ga", 0.1663, 0.6673, 0.0538], ["Ga", 0.3329, 0.9994, 0.0532], ["Ga", 0.1664, 0.1675, 0.0525], ["Ga", 0.3335, 0.4976, 0.0519], ["Ga", 0.5002, 0.8344, 0.0526], ["Ga", 0.4992, 0.3336, 0.0525], ["Ga", 0.6659, 0.6672, 0.0529], ["Ga", 0.8336, 0.0014, 0.0529], ["Ga", 0.6667, 0.1654, 0.0526], ["Ga", 0.8329, 0.5001, 0.0538], ["Ga", 0.0016, 0.8348, 0.0532], ["Ga", 0.0012, 0.3324, 0.0519], ["N", 0.0, 0.5, 0.066], ["N", 0.1667, 0.8333, 0.066], ["N", 0.0, 0.0, 0.066], ["N", 0.1667, 0.3333, 0.066], ["N", 0.3333, 0.6667, 0.066], ["N", 0.3333, 0.1667, 0.066], ["N", 0.5, 0.5, 0.066], ["N", 0.6667, 0.8333, 0.066], ["N", 0.5, 0.0, 0.066], ["N", 0.6667, 0.3333, 0.066], ["N", 0.8333, 0.6667, 0.066], ["N", 0.8333, 0.1667, 0.066], ["Ga", 0.0, 0.5, 0.106], ["Ga", 0.1667, 0.8333, 0.106], ["Ga", 0.0, 0.0, 0.106], ["Ga", 0.1667, 0.3333, 0.106], ["Ga", 0.3333, 0.6667, 0.106], ["Ga", 0.3333, 0.1667, 0.106], ["Ga", 0.5, 0.5, 0.106], ["Ga", 0.6667, 0.8333, 0.106], ["Ga", 0.5, 0.0, 0.106], ["Ga", 0.6667, 0.3333, 0.106], ["Ga", 0.8333, 0.6667, 0.106], ["Ga", 0.8333, 0.1667, 0.106], ["N", 0.1667, 0.6667, 0.119], ["N", 0.3333, 1.0, 0.119], ["N", 0.1667, 0.1667, 0.119], ["N", 0.3333, 0.5, 0.119], ["N", 0.5, 0.8333, 0.119], ["N", 0.5, 0.3333, 0.119], ["N", 0.6667, 0.6667, 0.119], ["N", 0.8333, 1.0, 0.119], ["N", 0.6667, 0.1667, 0.119], ["N", 0.8333, 0.5, 0.119], ["N", 0.0, 0.8333, 0.119], ["N", 1.0, 0.3333, 0.119], ["Ga", 0.1667, 0.6667, 0.159], ["Ga", 0.3333, 1.0, 0.159], ["Ga", 0.1667, 0.1667, 0.159], ["Ga", 0.3333, 0.5, 0.159], ["Ga", 0.5, 0.8333, 0.159], ["Ga", 0.5, 0.3333, 0.159], ["Ga", 0.6667, 0.6667, 0.159], ["Ga", 0.8333, 1.0, 0.159], ["Ga", 0.6667, 0.1667, 0.159], ["Ga", 0.8333, 0.5, 0.159], ["Ga", 0.0, 0.8333, 0.159], ["Ga", 1.0, 0.3333, 0.159], ["N", 0.0, 0.5, 0.172], ["N", 0.1667, 0.8333, 0.172], ["N", 0.0, 0.0, 0.172], ["N", 0.1667, 0.3333, 0.172], ["N", 0.3333, 0.6667, 0.172], ["N", 0.3333, 0.1667, 0.172], ["N", 0.5, 0.5, 0.172], ["N", 0.6667, 0.8333, 0.172], ["N", 0.5, 0.0, 0.172], ["N", 0.6667, 0.3333, 0.172], ["N", 0.8333, 0.6667, 0.172], ["N", 0.8333, 0.1667, 0.172], ["Ga", 0.0, 0.5, 0.2119], ["Ga", 0.1667, 0.8333, 0.2119], ["Ga", 0.0, 0.0, 0.2119], ["Ga", 0.1667, 0.3333, 0.2119], ["Ga", 0.3333, 0.6667, 0.2119], ["Ga", 0.3333, 0.1667, 0.2119], ["Ga", 0.5, 0.5, 0.2119], ["Ga", 0.6667, 0.8333, 0.2119], ["Ga", 0.5, 0.0, 0.2119], ["Ga", 0.6667, 0.3333, 0.2119], ["Ga", 0.8333, 0.6667, 0.2119], ["Ga", 0.8333, 0.1667, 0.2119], ["N", 0.1667, 0.6667, 0.225], ["N", 0.3333, 1.0, 0.225], ["N", 0.1667, 0.1667, 0.225], ["N", 0.3333, 0.5, 0.225], ["N", 0.5, 0.8333, 0.225], ["N", 0.5, 0.3333, 0.225], ["N", 0.6667, 0.6667, 0.225], ["N", 0.8333, 1.0, 0.225], ["N", 0.6667, 0.1667, 0.225], ["N", 0.8333, 0.5, 0.225], ["N", 0.0, 0.8333, 0.225], ["N", 1.0, 0.3333, 0.225], ["H", 0.3333, 1.0, 0.2458], ["H", 0.1667, 0.1667, 0.2458], ["H", 0.3333, 0.5, 0.2458], ["H", 0.5, 0.8333, 0.2458], ["H", 0.6667, 0.6667, 0.2458], ["H", 0.6667, 0.1667, 0.2458], ["H", 0.8333, 0.5, 0.2458], ["H", 0.0, 0.8333, 0.2458], ["H", 1.0, 0.3333, 0.2458], ["Nb", 0.9282, 0.4829, 0.7459], ["O", 0.9738, 0.9834, 0.6085], ["O", 0.2628, 0.5642, 0.9161], ["O", 0.5007, 0.5307, 0.6092], ["O", 0.24, 0.7761, 0.9145], ["Nb", 0.4165, 0.2653, 0.6909], ["Nb", 0.816, 0.3455, 0.9407], ["O", 0.1673, 0.8003, 0.9615], ["O", 0.8369, 0.1993, 0.9596], ["O", 0.292, 0.4005, 0.7727], ["O", 0.1798, 0.3026, 0.9577], ["O", 0.5201, 0.4681, 0.8415], ["Nb", 0.1289, 0.3387, 0.9117], ["O", 0.8525, 0.6999, 0.9658], ["O", 0.5317, 0.0943, 0.7652], ["O", 0.7462, 0.9782, 0.762], ["Nb", 0.0532, 0.655, 0.6391], ["O", 0.2772, 0.6121, 0.7037], ["O", 0.1994, 0.6416, 0.8572], ["O", 0.5878, 0.9907, 0.7254], ["O", 0.5487, 0.4589, 0.7823], ["O", 0.2765, 0.3022, 0.6813], ["O", 0.6648, 0.3394, 0.6101], ["O", 0.2845, 0.1141, 0.9647], ["O", 0.3522, 0.5567, 0.8167], ["Nb", 0.0039, 0.16, 0.6324], ["O", 0.0399, 0.2969, 0.6609], ["O", 0.1798, 0.0222, 0.9227], ["O", 0.9842, 0.5181, 0.965], ["O", 0.4754, 0.4316, 0.7205], ["O", 0.8449, 0.1515, 0.6103], ["Nb", 0.2985, 0.9696, 0.9389], ["Nb", 0.2011, 0.4309, 0.6797], ["Nb", 0.7042, 0.3478, 0.6461], ["O", 0.5985, 0.5815, 0.9032], ["Nb", 0.269, 0.5027, 0.7449], ["O", 0.165, 0.3691, 0.7174], ["Nb", 0.5942, 0.0683, 0.8919], ["O", 0.7428, 0.3968, 0.8306], ["O", 0.9839, 0.0161, 0.9633], ["Al", 0.1463, 0.1296, 0.9462], ["O", 0.1268, 0.5744, 0.6635], ["Al", 0.4515, 0.0255, 0.7328], ["O", 0.5883, 0.1392, 0.8571], ["O", 0.7593, 0.4858, 0.7364], ["Al", 0.8663, 0.3876, 0.8098], ["O", 0.2823, 0.6305, 0.966], ["O", 0.5699, 0.5308, 0.9609], ["Nb", 0.321, 0.6979, 0.8857], ["Nb", 0.8323, 0.8132, 0.6338], ["Nb", 0.5608, 0.2918, 0.8429], ["O", 0.3052, 0.3482, 0.9053], ["Nb", 0.8209, 0.9752, 0.9361], ["O", 0.1067, 0.0852, 0.6519], ["Nb", 0.6144, 0.5182, 0.747], ["O", 0.2043, 0.8261, 0.6654], ["O", 0.6655, 0.8365, 0.6097], ["O", 0.1265, 0.5313, 0.7558], ["O", 0.8649, 0.5151, 0.6528], ["Nb", 0.7271, 0.6193, 0.9378], ["O", 0.9036, 0.5035, 0.7819], ["Nb", 0.1552, 0.621, 0.9423], ["O", 0.7189, 0.0105, 0.9091], ["Nb", 0.1896, 0.4617, 0.8405], ["O", 0.1346, 0.2842, 0.6083], ["Nb", 0.2015, 0.9936, 0.641], ["O", 0.6826, 0.3295, 0.9648], ["O", 0.6693, 0.6933, 0.6512], ["O", 0.4411, 0.6746, 0.7449], ["O", 0.8276, 0.9906, 0.6488], ["O", 0.5301, 0.8467, 0.6527], ["O", 0.3458, 0.1057, 0.6663], ["O", 0.0192, 0.426, 0.9241], ["O", 0.4343, 0.1621, 0.7189], ["O", 0.5787, 0.3666, 0.6692], ["O", 0.6978, 0.1796, 0.6545], ["O", 0.3721, 0.563, 0.8698], ["O", 0.1006, 0.3561, 0.875], ["O", 0.0293, 0.4217, 0.8225], ["O", 0.4246, 0.2384, 0.8168], ["O", 0.483, 0.866, 0.8807], ["O", 0.5464, 0.0119, 0.6084], ["O", 0.2916, 0.1047, 0.6109], ["Nb", 0.4633, 0.4562, 0.8821], ["O", 0.0231, 0.5423, 0.6094], ["O", 0.0161, 0.1464, 0.9191], ["Nb", 0.4895, 0.6598, 0.6319], ["O", 0.2235, 0.3095, 0.8306], ["O", 0.7858, 0.2189, 0.7951], ["O", 0.4471, 0.9968, 0.9629], ["O", 0.0254, 0.6231, 0.7158], ["O", 0.8077, 0.8153, 0.9223], ["Nb", 0.3904, 0.4086, 0.8086], ["Nb", 0.7141, 0.1274, 0.7627], ["O", 0.5073, 0.3092, 0.8792], ["O", 0.3605, 0.5391, 0.6583], ["O", 0.3005, 0.8706, 0.7223], ["Nb", 0.1977, 0.7267, 0.6984], ["O", 0.8458, 0.2903, 0.7403], ["O", 0.3642, 0.68, 0.6091], ["O", 0.9893, 0.8064, 0.6496], ["O", 0.7245, 0.2449, 0.9093], ["O", 0.6916, 0.8897, 0.9636], ["O", 0.69, 0.8312, 0.7025], ["Nb", 0.6245, 0.8352, 0.7336], ["O", 0.8224, 0.6881, 0.6073], ["Nb", 0.6589, 0.0027, 0.6353], ["O", 0.1622, 0.824, 0.6132], ["O", 0.6944, 0.7059, 0.7489], ["O", 0.8011, 0.5129, 0.9249], ["O", 0.4406, 0.0475, 0.9098]]}, "definitions": "The barrier for holes is the channel's valence edge less the insulator's, and that for electrons is the insulator's conduction edge less the channel's. By our own rule, the glass's valence edge passes over one filled level for every 20 anions, which in oxides usually puts it 0.2 to 0.7 eV under the highest, and with nitrogen can put it further. Its conduction edge passes over up to as many empty levels that are spread over fewer than ten atoms.", "run_times": ["r²SCAN and HSE06 on the channel's crystal (4 atoms): 11 s on 16 vCPUs (Intel Xeon).", "melt, quench and vibrations of the glass with PET-MAD, 6 runs (102 atoms): 1,402 to 2,180 s each on 4 vCPUs (AMD EPYC).", "r²SCAN relaxation of the glass in the DFT code, 6 runs (102 atoms): 174 to 1,583 s each on 16 vCPUs (AMD EPYC, Intel Xeon).", "levels of the glass in the DFT code, once with HSE06 and twice with dielectric-dependent PBE0, 6 runs (102 atoms): 289 to 652 s each on 16 vCPUs (AMD EPYC, Intel Xeon).", "melt and quench of the insulator on the channel with PET-MAD, 10 runs (279 atoms): 1,308 to 8,307 s each on 16 vCPUs (AMD EPYC).", "r²SCAN relaxation of the stack in the DFT code, 10 runs (369 atoms): 418 to 796 s each on 16 vCPUs (AMD EPYC, Intel Xeon)."]}